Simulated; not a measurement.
{"formula": "AgVO3", "space_group": "C2/c", "property": "band gap under pressure", "method": {"name": "r²SCAN, from cells of slightly less and more volume with the shape and atoms relaxed, at 0 K", "program": "dft", "known_error": "In our tests of r²SCAN on nine mostly stiff crystals without moments, the gap's dE/d ln V was on average 1.0 eV from the measured one and its dE/dP 7 meV per GPa, though a soft crystal's error per GPa can be many times that."}, "notes": ["The remaining notes are on the crystal's structure and ground state.", "r²SCAN puts Cu's and Ag's filled d levels too high, so such a compound's gap is typically 0.8 to 1.5 eV too narrow, and can close."], "caution": "The crystal's structure or ground state is in some doubt; see the notes after the results.", "values": {"gap_slope_with_pressure_meV_per_GPa": -40.1, "gap_slope_with_log_volume_eV": 1.43, "least_direct_gap_slope_with_log_volume_eV": 2.34, "hydrostatic_bulk_modulus_GPa": 35.7}, "structure": {"cell": {"a": 10.722, "b": 9.977, "c": 5.771, "beta": 110.77}, "sites": [["Ag", "4e", 0, 0.0881, 0.25], ["Ag", "4e", 0, 0.759, 0.25], ["V", "8f", 0.1849, 0.4167, 0.2339], ["O", "8f", 0.1305, 0.2628, 0.1414], ["O", "8f", 0.1492, 0.0815, 0.6573], ["O", "8f", 0.1313, 0.4674, 0.48]], "relaxed_in": "r²SCAN", "starting_structure": "a measured one from the Crystallography Open Database"}, "ground_state": {"method": "r²SCAN", "program": "dft", "energy_above_hull_meV_per_atom": 5, "band_gap_eV": 2.0, "magnetic_order": "none"}, "notes_on_the_results": {"notes": ["With 2% less and more volume (steps of 0.02 in ln V), and the shape and atoms relaxed, the pressure changes by +0.75 and −0.67 GPa, which is a bulk modulus of 35.7 GPa. Each 1% of volume changes a by 0.20%, b by 0.76% and c by 0.19%, and the angles too.", "The r²SCAN gap changes by −28 meV when squeezed and by +30 meV when stretched, so dE/d ln V is 1.43 eV and dE/dP is −40.1 meV per GPa.", "The least direct gap changes by −47 meV when squeezed and by +46 meV when stretched, so its dE/d ln V is 2.34 eV and its dE/dP is −65.6 meV per GPa.", "The remaining notes are on the crystal's structure and ground state.", "The crystal's relaxation moved far from the starting structure.", "The crystal lies 5 meV per atom above another structure of this formula, one from the Materials Project in space group Cm."]}, "run_times": {"this_property": ["r²SCAN relaxation in a fixed cell, 9 runs (20 atoms, 144 k-points): from 13 s (2 steps) to 35 s (5 steps) on 16 vCPUs (AMD EPYC), summing to 3.7 min.", "r²SCAN single point with band energies, 3 runs (20 atoms, 36 k-points, bands at 63 k-points): 10 to 13 s each on 16 vCPUs (AMD EPYC), summing to 34 s.", "Together these used 69 vCPU-minutes."]}}